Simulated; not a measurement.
{"formula": "GaAlSe2", "space_group": "I4/mcm", "property": "lattice thermal conductivity", "of": {"temperature_K": 300}, "method": {"name": "harmonic phonons by finite displacements in r²SCAN", "program": "Our DFT code for the forces and phonopy 4.13 for the interpolation, with our own scripts for the force constants and sums", "known_error": "In our tests of r²SCAN, 11 of 136 crystals with a measured structure had an imaginary mode, and in 7 crystals whose lowest mode was at 20i to 73i cm⁻¹, VASP's lay within 9 cm⁻¹ of it."}, "caution": "Some of these results are doubtful; see the notes after them.", "structure": {"cell": {"a": 7.851, "c": 6.193}, "sites": [["Ga", "4a", 0, 0, 0.25], ["Al", "4b", 0, 0.5, 0.25], ["Se", "8h", 0.1656, 0.6656, 0]], "relaxed_in": "r²SCAN", "starting_structure": "a calculated one from the Alexandria database"}, "values": {"conductivity_W_per_m_K": null}, "ground_state": {"method": "r²SCAN", "program": "our DFT code", "energy_above_hull_meV_per_atom": 127, "magnetic_order": "none"}, "notes_on_the_results": {"notes": ["No conductivity was calculated, since the Boltzmann equation needs every phonon to be real.", "There are imaginary modes at 4 of the 4 wavevectors that were calculated. The lowest calculated mode is 60i cm⁻¹ at Γ. It has 96% of its kinetic energy on Ga, and moves the atoms mostly perpendicular to c. Ga moves furthest. So the crystal would distort at 0 K, unless zero-point motion prevents it. Heat can make such a structure stable, which harmonic phonons can't show.", "The remaining notes are on the crystal's structure and ground state.", "In r²SCAN, a gap as narrow as this crystal's is often half the real one, or less."]}, "run_times": {"this_property": ["Our DFT code, r²SCAN single point (8 atoms, 360 k-points): 13 s on 4 vCPUs (AMD EPYC).", "Our DFT code, r²SCAN single point, 19 runs: from 14 s (8 atoms, 360 k-points) to 45 s (16 atoms, 180 k-points) on 16 vCPUs, summing to 8.1 min.", "Our DFT code, r²SCAN DFPT permittivity and Born charges with their ground state (8 atoms, 192 k-points, further k-points of its own for the field's response): 25 s on 16 vCPUs (AMD EPYC).", "phonopy, phonon spectrum and thermal properties from given force constants (8 atoms): 2 s on 4 vCPUs (Intel Xeon).", "phonopy, phonon density of states from given force constants (8 atoms): 2 s on 4 vCPUs (Intel Xeon).", "Together these used 2.3 vCPU-hours."]}}